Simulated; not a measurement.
{"formula": "Ti6VGa5", "space_group": "P2/m", "property": "altermagnetism and spin splitting", "method": {"name": "r²SCAN", "program": "dft", "known_error": "Its classing of a given order agreed with a second analysis for all 137 antiferromagnets in our tests, so it is as sure as the calculated order and structure."}, "notes": ["The remaining notes are on the crystal's structure and ground state.", "r²SCAN can give a metal moments that are too large, or that the real one lacks, and can choose the wrong order."], "structure": {"cell": {"a": 4.804, "b": 5.65, "c": 6.917, "beta": 92.78}, "sites": [["Ti", "2i", 0, 0.2454, 0], ["Ti", "4o", 0.3402, 0.2469, 0.6688], ["V", "1d", 0.5, 0, 0], ["Ga", "1e", 0.5, 0.5, 0], ["Ga", "2m", 0.1708, 0, 0.3274], ["Ga", "2n", 0.1617, 0.5, 0.337]], "relaxed_in": "r²SCAN", "starting_structure": "a calculated one from the Alexandria database"}, "values": {"is_altermagnet": false, "largest_spin_moment_within_a_sphere_μB": 1.78}, "ground_state": {"method": "r²SCAN", "program": "dft", "energy_above_hull_meV_per_atom": 48, "magnetic_order": "antiferromagnetic"}, "notes_on_the_results": {"notes": ["In the calculated order, spins are parallel out to 4.80 Å, and opposed in all of the V–V pairs at 5.65 Å and in none at 6.92 Å. The real crystal's pattern can be another.", "It isn't an altermagnet, since a translation takes one spin's atoms to the other's, which makes the two spins' bands the same at every k-point. None of the orders that were searched is one."]}}